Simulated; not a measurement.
{"material": "amorphous Si₀.₆Al₀.₄O₁.₈ on monolayer MoSe₂", "family": "amorphous insulators on monolayer channels", "design": {"channel": "MoSe2", "host": "Si", "guest": "Al", "share": 0.4, "nitrogen": 0}, "what": "one cell of amorphous Si₀.₆Al₀.₄O₁.₈", "formula": "Al16O72Si24", "method": "Quenched from the melt with the learned potential PET-MAD, which also gave the vibrations, and relaxed with its cell in r²SCAN (our DFT code). The gap with vibrations is from one snapshot, so its difference from the gap at rest is noisy. A gap is at Γ. It passes over one filled level for every 20 anions, and up to as many empty ones that are spread over fewer than ten atoms. The optical permittivity is from r²SCAN in VASP.", "check_against_measurements": {"summary": "This method failed its check, against 20 barriers for holes by photoemission on MoS₂ and WS₂ of one or more layers. A change of insulator was 1.31 eV off (root mean square), where 0.5 was allowed and predicting no change gives 1.28. The values were 1.0 eV off, and the worst, one each of TiO₂ and ZnO, 2.5 eV. Three changes of channel on silica were 0.95 eV off, against 0.57. Six conduction edges by internal photoemission were from 0.4 eV too low to 1.4 eV too high. These figures are from before hydrogen was tethered to the anions in the melt. The channel's gap, which the barrier for electrons subtracts, is unchecked, as are the density, the permittivity and the bonds.", "properties": {}}, "caveats": ["By our own rule, a cell is partly crystallised if its cations' strongest Bragg peak is over half a perfect crystal's. Glassy ones have 0.15 to 0.4 of it, and some lie between.", "The hybrid's gaps of these glasses can miss those of real films by about 2 eV either way. Silica's is 9.9 eV against a measured 8.9 (Afanas'ev and Stesmans, 2000)."], "quench_ps": 13.8, "partly_crystallised": false, "density_g_cm3": 2.303, "optical_permittivity_zz": 2.223, "gap_ev": {"r2scan": 5.161, "hse06": 6.269, "dielectric_dependent_pbe0": 9.076, "dielectric_dependent_pbe0_with_vibrations": 8.695}, "cations": {"Al": {"anions_around": 4.312, "median_bond_angstrom": 1.779}, "Si": {"anions_around": 4.0, "median_bond_angstrom": 1.62}}, "largest_force_left_ev_angstrom": 0.055, "structure_from_learned_potential": {"lattice_angstrom": [[11.763, 0.0, 0.0], [0.0, 11.763, 0.0], [0.0, 0.0, 11.763]], "sites_fractional": [["Si", 0.7951, 0.7563, 0.2103], ["Al", 0.8097, 0.4915, 0.139], ["O", 0.8175, 0.8247, 0.0894], ["Si", 0.6033, 0.9431, 0.7117], ["O", 0.068, 0.4116, 0.3944], ["O", 0.6942, 0.6782, 0.6373], ["Si", 0.1356, 0.3408, 0.4969], ["Si", 0.6585, 0.9832, 0.479], ["Si", 0.1717, 0.2028, 0.9015], ["O", 0.3564, 0.4825, 0.7137], ["Si", 0.0832, 0.5689, 0.1263], ["O", 0.8206, 0.1697, 0.2721], ["O", 0.3713, 0.8994, 0.9223], ["O", 0.7654, 0.2821, 0.6458], ["O", 0.4458, 0.2627, 0.0354], ["O", 0.0764, 0.6996, 0.1664], ["O", 0.6309, 0.2871, 0.2295], ["O", 0.1686, 0.0717, 0.5357], ["O", 0.4646, 0.7563, 0.3311], ["Si", 0.4002, 0.679, 0.4297], ["O", 0.7626, 0.7765, 0.8585], ["O", 0.1348, 0.9207, 0.9258], ["O", 0.554, 0.2771, 0.6823], ["Si", 0.2591, 0.7696, 0.6245], ["O", 0.9955, 0.0629, 0.3496], ["Si", 0.5918, 0.591, 0.6071], ["O", 0.1074, 0.8623, 0.3306], ["O", 0.7344, 0.4333, 0.0282], ["O", 0.0401, 0.0294, 0.7227], ["O", 0.1216, 0.5501, 0.9974], ["O", 0.7252, 0.9805, 0.7555], ["Si", 0.5527, 0.8532, 0.2924], ["Si", 0.7593, 0.2093, 0.5313], ["Al", 0.8313, 0.8927, 0.8035], ["O", 0.3228, 0.4798, 0.9406], ["O", 0.4211, 0.1639, 0.2515], ["Si", 0.4662, 0.1723, 0.697], ["Si", 0.6601, 0.3626, 0.6837], ["O", 0.7629, 0.6359, 0.1455], ["Al", 0.2934, 0.142, 0.4759], ["Al", 0.8345, 0.9761, 0.058], ["Si", 0.9487, 0.1359, 0.2317], ["O", 0.6978, 0.4169, 0.805], ["O", 0.0759, 0.6467, 0.3834], ["O", 0.9613, 0.4992, 0.1406], ["O", 0.6956, 0.0188, 0.0824], ["Al", 0.4224, 0.4141, 0.0326], ["O", 0.741, 0.298, 0.4294], ["O", 0.1484, 0.8505, 0.6184], ["Si", 0.4174, 0.1556, 0.9535], ["Al", 0.0106, 0.3912, 0.2522], ["O", 0.5007, 0.9326, 0.187], ["O", 0.385, 0.1627, 0.589], ["O", 0.5403, 0.5968, 0.7387], ["Al", 0.2564, 0.9574, 0.9951], ["Al", 0.0318, 0.0113, 0.885], ["O", 0.5665, 0.9557, 0.3828], ["Al", 0.113, 0.1495, 0.6543], ["Si", 0.2295, 0.5119, 0.6784], ["O", 0.1885, 0.4568, 0.5572], ["Al", 0.4864, 0.2813, 0.1972], ["O", 0.5509, 0.8298, 0.7834], ["O", 0.0615, 0.2701, 0.5847], ["O", 0.1476, 0.4886, 0.2204], ["O", 0.2357, 0.2719, 0.4356], ["O", 0.0222, 0.2487, 0.2156], ["O", 0.5958, 0.8304, 0.019], ["O", 0.0537, 0.1467, 0.934], ["O", 0.5234, 0.4608, 0.9292], ["O", 0.2785, 0.123, 0.9633], ["Si", 0.4115, 0.8073, 0.834], ["Al", 0.6532, 0.6992, 0.7812], ["O", 0.314, 0.5852, 0.3818], ["O", 0.6782, 0.801, 0.2673], ["O", 0.5161, 0.0455, 0.7192], ["O", 0.4214, 0.2002, 0.8253], ["O", 0.6705, 0.6158, 0.9198], ["Si", 0.03, 0.9093, 0.6479], ["O", 0.4978, 0.0539, 0.9977], ["Al", 0.1384, 0.9827, 0.4098], ["Al", 0.1741, 0.5378, 0.3688], ["O", 0.6579, 0.1145, 0.5208], ["Al", 0.3561, 0.0355, 0.2363], ["O", 0.9355, 0.8411, 0.7136], ["Al", 0.4267, 0.5452, 0.8299], ["O", 0.4045, 0.6821, 0.8826], ["O", 0.6201, 0.9014, 0.5813], ["O", 0.3444, 0.823, 0.7152], ["O", 0.5024, 0.6262, 0.5086], ["Si", 0.0452, 0.747, 0.2971], ["O", 0.8916, 0.9685, 0.9181], ["O", 0.8769, 0.1371, 0.5247], ["Si", 0.7485, 0.2864, 0.2927], ["O", 0.325, 0.7699, 0.5037], ["O", 0.8323, 0.3933, 0.2536], ["O", 0.4395, 0.4203, 0.1753], ["O", 0.9393, 0.0433, 0.1346], ["Si", 0.9035, 0.0257, 0.4515], ["O", 0.9036, 0.7611, 0.2916], ["O", 0.1927, 0.2004, 0.7672], ["Al", 0.7146, 0.7425, 0.9982], ["O", 0.2725, 0.9742, 0.1376], ["O", 0.1723, 0.3287, 0.9584], ["Si", 0.6613, 0.4766, 0.9229], ["O", 0.7864, 0.9599, 0.4262], ["O", 0.9911, 0.9418, 0.5167], ["O", 0.6352, 0.4611, 0.5905], ["Si", 0.5743, 0.9586, 0.0643], ["O", 0.2805, 0.0307, 0.3686], ["O", 0.1494, 0.4773, 0.7875], ["Si", 0.1876, 0.459, 0.9178], ["O", 0.2127, 0.6466, 0.6585]]}, "structure_after_r2scan": {"lattice_angstrom": [[11.808, 0.012, -0.254], [0.012, 11.714, -0.026], [-0.254, -0.026, 11.772]], "sites_fractional": [["Si", 0.7947, 0.7535, 0.2127], ["Al", 0.8099, 0.489, 0.1364], ["O", 0.8216, 0.8228, 0.0948], ["Si", 0.6121, 0.9403, 0.7048], ["O", 0.0542, 0.4111, 0.4007], ["O", 0.6947, 0.6787, 0.6398], ["Si", 0.1211, 0.3474, 0.5081], ["Si", 0.6487, 0.9846, 0.4698], ["Si", 0.1766, 0.2036, 0.9018], ["O", 0.3508, 0.4803, 0.713], ["Si", 0.0829, 0.5638, 0.1338], ["O", 0.8158, 0.1691, 0.268], ["O", 0.3806, 0.9001, 0.9229], ["O", 0.7583, 0.2765, 0.6466], ["O", 0.4495, 0.2656, 0.0349], ["O", 0.0735, 0.6946, 0.1754], ["O", 0.6264, 0.2878, 0.233], ["O", 0.1545, 0.0776, 0.5418], ["O", 0.4609, 0.7546, 0.3244], ["Si", 0.3998, 0.6817, 0.4254], ["O", 0.7751, 0.7641, 0.8606], ["O", 0.1441, 0.921, 0.9226], ["O", 0.5459, 0.2823, 0.6773], ["Si", 0.2662, 0.7789, 0.6195], ["O", 0.9846, 0.0597, 0.3565], ["Si", 0.5932, 0.5911, 0.6045], ["O", 0.1027, 0.8632, 0.3357], ["O", 0.7328, 0.4266, 0.0269], ["O", 0.037, 0.0284, 0.725], ["O", 0.126, 0.5469, 0.0077], ["O", 0.7425, 0.9582, 0.7374], ["Si", 0.5512, 0.8467, 0.2806], ["Si", 0.7564, 0.2083, 0.5291], ["Al", 0.8457, 0.8756, 0.803], ["O", 0.3256, 0.4891, 0.9393], ["O", 0.4072, 0.1768, 0.2523], ["Si", 0.471, 0.1697, 0.6989], ["Si", 0.6565, 0.3613, 0.6801], ["O", 0.7645, 0.6344, 0.1395], ["Al", 0.2787, 0.1459, 0.4895], ["Al", 0.8406, 0.9713, 0.0553], ["Si", 0.9437, 0.1341, 0.2359], ["O", 0.6965, 0.4135, 0.8031], ["O", 0.0777, 0.6473, 0.3942], ["O", 0.9602, 0.4947, 0.138], ["O", 0.7039, 0.0161, 0.0744], ["Al", 0.4266, 0.4183, 0.0287], ["O", 0.7494, 0.3002, 0.4288], ["O", 0.1541, 0.859, 0.6099], ["Si", 0.4241, 0.1565, 0.9526], ["Al", 0.0056, 0.3893, 0.2564], ["O", 0.5131, 0.9158, 0.1668], ["O", 0.3851, 0.1461, 0.5935], ["O", 0.5414, 0.5938, 0.7335], ["Al", 0.267, 0.9577, 0.9935], ["Al", 0.0366, 0.0099, 0.8872], ["O", 0.561, 0.9552, 0.3672], ["Al", 0.1004, 0.1531, 0.6591], ["Si", 0.2257, 0.522, 0.6811], ["O", 0.1742, 0.4704, 0.5592], ["Al", 0.4823, 0.287, 0.1972], ["O", 0.5574, 0.8307, 0.7784], ["O", 0.0489, 0.2783, 0.595], ["O", 0.1422, 0.4831, 0.2331], ["O", 0.2268, 0.2806, 0.4584], ["O", 0.0202, 0.2451, 0.2246], ["O", 0.6076, 0.8282, 0.0006], ["O", 0.0608, 0.1467, 0.9355], ["O", 0.5233, 0.4579, 0.9233], ["O", 0.286, 0.1238, 0.9621], ["Si", 0.4201, 0.8127, 0.83], ["Al", 0.6555, 0.6973, 0.7821], ["O", 0.3112, 0.585, 0.385], ["O", 0.6776, 0.7901, 0.2685], ["O", 0.5417, 0.0536, 0.7273], ["O", 0.4245, 0.1985, 0.8238], ["O", 0.6704, 0.6117, 0.9179], ["Si", 0.0347, 0.9064, 0.6506], ["O", 0.5069, 0.0561, 0.9945], ["Al", 0.1237, 0.9848, 0.4173], ["Al", 0.1716, 0.5354, 0.3831], ["O", 0.652, 0.1178, 0.5087], ["Al", 0.3267, 0.0589, 0.2433], ["O", 0.9552, 0.8283, 0.721], ["Al", 0.4291, 0.5462, 0.8245], ["O", 0.4107, 0.6852, 0.8721], ["O", 0.6047, 0.9069, 0.5711], ["O", 0.3509, 0.8381, 0.7111], ["O", 0.5043, 0.6287, 0.5043], ["Si", 0.0439, 0.7443, 0.3046], ["O", 0.9, 0.9605, 0.9185], ["O", 0.872, 0.1326, 0.5306], ["Si", 0.748, 0.2875, 0.2921], ["O", 0.3288, 0.7745, 0.5003], ["O", 0.8317, 0.393, 0.2524], ["O", 0.4403, 0.4273, 0.1717], ["O", 0.942, 0.0419, 0.1374], ["Si", 0.8945, 0.0213, 0.4556], ["O", 0.9028, 0.7553, 0.2983], ["O", 0.1909, 0.201, 0.7677], ["Al", 0.7236, 0.7355, 0.9982], ["O", 0.2778, 0.9756, 0.1375], ["O", 0.1807, 0.3319, 0.9548], ["Si", 0.6606, 0.4727, 0.9196], ["O", 0.7772, 0.9573, 0.4257], ["O", 0.9829, 0.9367, 0.5213], ["O", 0.6364, 0.4608, 0.5864], ["Si", 0.5831, 0.9532, 0.0548], ["O", 0.2574, 0.0464, 0.3716], ["O", 0.1482, 0.4918, 0.79], ["Si", 0.1908, 0.465, 0.9197], ["O", 0.2217, 0.6577, 0.6608]]}, "run_times": ["r²SCAN and HSE06 on the channel in our DFT code, 2 runs (3 to 12 atoms): 10 to 58 s each on 16 vCPUs (AMD EPYC).", "melt, quench and vibrations of the glass with PET-MAD, 6 runs (112 atoms): 2,626 to 3,510 s each on 4 vCPUs (AMD EPYC).", "r²SCAN relaxation of the glass in our DFT code, 6 runs (112 atoms): 91 to 248 s each on 16 vCPUs (AMD EPYC, Intel Xeon).", "levels of the glass in our DFT code, once with HSE06 and twice with dielectric-dependent PBE0, 6 runs (112 atoms): 170 to 353 s each on 16 vCPUs (AMD EPYC, Intel Xeon).", "melt and quench of the film with PET-MAD, 16 runs (152 atoms): 1,633 to 2,027 s each on 4 vCPUs (AMD EPYC).", "relaxation of the sheet on the film with PET-MAD and D3, 16 runs (188 atoms): 135 to 854 s each on 4 vCPUs (AMD EPYC, Intel Xeon).", "r²SCAN+rVV10 relaxation of the stack in our DFT code, 16 runs (188 atoms): 65 to 359 s each on 16 vCPUs (AMD EPYC, Intel Xeon)."]}